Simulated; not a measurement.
{"formula": "NiPdCuAl", "space_group": "I-4m2", "property": "orbital make-up of the electronic states", "method": {"name": "r²SCAN, with Löwdin's projections of the states", "program": "our DFT code", "known_error": "In our tests on 61 crystals, our DFT code and VASP agreed within 0.05 eV on a centre and 1 point on a share nine times in ten, but another choice of orbitals often changes a share by 10 to 60% of itself, and typically moves a centre by 0.1 eV, or by 0.3 for an early metal's d and 0.7 for a metal's p."}, "notes": ["Our DFT code projects the states on free atoms' orbitals, made orthogonal by Löwdin's method, and our own script averages over energy, so counts and shares are approximate.", "A shell's centre is the mean energy of the middle 80% of its filled states, over all its element's atoms, and its marks are the means around their 10% and 90% points. Its count includes its share of the bonds, so a formally empty shell has one too.", "Energies are from the Fermi level, and states are counted down to −12 eV, or −17 for Al 3p. A shell may have gaps between its marks, so its centre is a mean and needn't be a level. Weight in a distant band can pull a mark far out, and the centre too.", "Densities of states are of both spins, and are converged to about 5%, except beside narrow peaks and in dips. Those at the Fermi level are averaged over about 0.1 eV, so beside a steep edge they take in its tail.", "The rest of the states lies in shells that aren't named, such as most elements' outer s, or in no orbital, as between the atoms. Most metals' empty p shells aren't projected on, so their neighbours' counts and shares take in part of that weight."], "values": {"filled_shells": {"Ni 3d": {"electrons_per_atom": 9.0, "centre_eV": -1.63, "lower_mark_eV": -3.6, "upper_mark_eV": -0.8}, "Pd 4d": {"electrons_per_atom": 9.4, "centre_eV": -3.9, "lower_mark_eV": -5.6, "upper_mark_eV": -1.7}, "Cu 3d": {"electrons_per_atom": 9.7, "centre_eV": -2.92, "lower_mark_eV": -4.6, "upper_mark_eV": -1.5}, "Al 3p": {"electrons_per_atom": 2.4, "centre_eV": -4.01, "lower_mark_eV": -6.9, "upper_mark_eV": -1.0}}, "states_at_the_fermi_level_per_eV_per_atom": 0.26, "mean_states_per_eV_per_atom_in_ranges_from_the_fermi_level": {"−1.5 to 0 eV": 1.15, "−0.3 to 0 eV": 0.28, "0 to 0.3 eV": 0.26, "0 to 1.5 eV": 0.33}, "shares_at_the_fermi_level_percent": {"Ni 3d": 30, "Al 3p": 25, "Pd 4d": 11, "Cu 3d": 10, "the rest": 23}, "states_at_the_fermi_level_per_eV_per_atom_of_its_element": {"Ni 3d": 0.32, "Pd 4d": 0.12, "Cu 3d": 0.11, "Al 3p": 0.26}}, "structure": {"cell": {"a": 3.86, "c": 6.702}, "sites": [["Ni", "2a", 0, 0, 0], ["Pd", "2b", 0, 0, 0.5], ["Cu", "2c", 0, 0.5, 0.25], ["Al", "2d", 0, 0.5, 0.75]], "relaxed_in": "r²SCAN", "starting_structure": "a calculated one from the Alexandria database"}, "ground_state": {"method": "r²SCAN", "program": "our DFT code", "energy_above_hull_meV_per_atom": 40, "magnetic_order": "none"}, "notes_on_the_results": {"notes": ["Within 1.5 eV of the Fermi level the density of states, per eV and atom and averaged over about 0.1 eV, is highest (2.54) at −1.20 eV. It stays above half of that from −1.83 to −0.83 eV, which reaches beyond those 1.5 eV. Within 1.5 eV of the Fermi level it is lowest (0.26) at +0.10 eV."]}, "run_times": {"this_property": ["Our DFT code, r²SCAN single point with density of states (4 atoms, 11×11×11 k-mesh, 20×20×20 k-mesh for the density of states): 94 s on 4 vCPUs (Intel Xeon)."]}}